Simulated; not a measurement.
{"formula": "RhPt2B", "space_group": "Pmmn", "property": "orbital make-up of the electronic states", "method": {"name": "r²SCAN, with Löwdin's projections of the states", "program": "our DFT code", "known_error": "In our tests on 61 crystals, our DFT code and VASP agreed within 0.05 eV on a centre and 1 point on a share nine times in ten, but another choice of orbitals often changes a share by 10 to 60% of itself, and typically moves a centre by 0.1 eV, or by 0.3 for an early metal's d and 0.7 for a metal's p."}, "notes": ["Our DFT code projects the states on free atoms' orbitals, made orthogonal by Löwdin's method, and our own script averages over energy, so counts and shares are approximate.", "A shell's centre is the mean energy of the middle 80% of its filled states, over all its element's atoms, and its marks are the means around their 10% and 90% points. Its count includes its share of the bonds, so a formally empty shell has one too.", "Energies are from the Fermi level, and states are counted down to −12 eV, or −17 for B 2p. A shell may have gaps between its marks, so its centre is a mean and needn't be a level. Weight in a distant band can pull a mark far out, and the centre too.", "Densities of states are of both spins, and are converged to about 5%, except beside narrow peaks and in dips. Those at the Fermi level are averaged over about 0.1 eV, so beside a steep edge they take in its tail.", "The rest of the states lies in shells that aren't named, such as most elements' outer s, or in no orbital, as between the atoms. Most metals' empty p shells aren't projected on, so their neighbours' counts and shares take in part of that weight.", "These states are calculated without spin–orbit coupling, which would split Pt 5d."], "values": {"filled_shells": {"Rh 4d": {"electrons_per_atom": 8.2, "centre_eV": -2.79, "lower_mark_eV": -5.9, "upper_mark_eV": -0.5}, "Pt 5d": {"electrons_per_atom": 8.9, "centre_eV": -3.69, "lower_mark_eV": -6.5, "upper_mark_eV": -1.0}, "B 2p": {"electrons_per_atom": 2.4, "centre_eV": -5.48, "lower_mark_eV": -7.8, "upper_mark_eV": -2.1}}, "states_at_the_fermi_level_per_eV_per_atom": 0.61, "mean_states_per_eV_per_atom_in_ranges_from_the_fermi_level": {"−1.5 to 0 eV": 0.94, "−0.3 to 0 eV": 0.71, "0 to 0.3 eV": 0.55, "0 to 1.5 eV": 0.39}, "shares_at_the_fermi_level_percent": {"Pt 5d": 45, "Rh 4d": 43, "B 2p": 4, "the rest": 8}, "states_at_the_fermi_level_per_eV_per_atom_of_its_element": {"Rh 4d": 1.06, "Pt 5d": 0.55, "B 2p": 0.1}}, "structure": {"origin_choice": 2, "cell": {"a": 2.791, "b": 7.785, "c": 4.81}, "sites": [["Rh", "2a", 0.25, 0.25, 0.2368], ["Pt", "4e", 0.25, 0.0676, 0.7328], ["B", "2b", 0.25, 0.75, 0.086]], "relaxed_in": "r²SCAN", "starting_structure": "a calculated one from the Alexandria database"}, "ground_state": {"method": "r²SCAN", "program": "our DFT code", "energy_above_hull_meV_per_atom": 73, "magnetic_order": "none"}, "notes_on_the_results": {"notes": ["Within 1.5 eV of the Fermi level the density of states, per eV and atom and averaged over about 0.1 eV, is highest (1.20) at −0.70 eV. Within 1.5 eV of the Fermi level it is lowest (0.29) at +1.10 eV."]}, "run_times": {"this_property": ["Our DFT code, r²SCAN single point with density of states (8 atoms, 520 k-points, 2,898-point k-mesh for the density of states): 21 s on 16 vCPUs (AMD EPYC)."]}}